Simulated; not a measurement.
{"formula": "Bi2MnTe4", "space_group": "C2/m", "property": "band gap and magnetic moments under pressure", "method": {"name": "r²SCAN+rVV10, from cells of slightly less and more volume with the shape and atoms relaxed, at 0 K", "program": "dft", "known_error": "In our tests of r²SCAN on nine mostly stiff crystals without moments, the gap's dE/d ln V was on average 1.0 eV from the measured one and its dE/dP 7 meV per GPa, though a soft crystal's error per GPa can be many times that, and those tests say nothing of a magnet's slopes."}, "notes": ["The remaining notes are on the crystal's structure and ground state.", "A non-collinear magnetic order, of which none was calculated, may be lower.", "The ground state's band edges weren't searched for again with spin–orbit coupling, so its gap with that may be too wide. The ground state's two gaps alone don't show whether spin–orbit coupling has inverted the bands.", "Without spin–orbit coupling, the gap in r²SCAN+rVV10 of a compound of Pb, Bi or Po can be far wider than the real one, as it is in PbTe and Bi₂Te₃.", "With spin–orbit coupling a gap in r²SCAN+rVV10 is usually too narrow, unless the bands are inverted, so it needn't be nearer the real one than the gap without.", "r²SCAN+rVV10 can choose the wrong magnetic order, or give one to a crystal that really has none."], "caution": "Some of these results are doubtful; see the notes after them.", "structure": {"cell": {"a": 14.202, "b": 4.324, "c": 16.332, "beta": 115.98}, "sites": [["Bi", "4i", 0.2228, 0, 0.3756], ["Bi", "4i", 0.3531, 0, 0.1377], ["Mn", "2a", 0, 0, 0], ["Mn", "2c", 0, 0, 0.5], ["Te", "4i", 0.0179, 0, 0.1772], ["Te", "4i", 0.168, 0, 0.6809], ["Te", "4i", 0.3411, 0, 0.9528], ["Te", "4i", 0.4051, 0, 0.5617]], "relaxed_in": "r²SCAN+rVV10", "starting_structure": "a guess, made by putting other elements into another crystal's structure, and relaxing or resizing it with learned potentials"}, "values": {"gap_slope_with_pressure_meV_per_GPa": null, "gap_slope_with_log_volume_eV": null, "least_direct_gap_slope_with_log_volume_eV": 1.53, "log_moment_slope_with_log_volume": 0.08, "hydrostatic_bulk_modulus_GPa": 30.5}, "ground_state": {"method": "r²SCAN+rVV10", "program": "dft", "energy_above_hull_meV_per_atom": 25, "band_gap_eV": 1.0, "band_gap_with_spin_orbit_eV": 0.51, "magnetic_order": "antiferromagnetic"}, "notes_on_the_results": {"notes": ["With 2% less and more volume (steps of 0.02 in ln V), and the shape and atoms relaxed, in the same magnetic order, the pressure changes by +0.66 and −0.56 GPa, which is a bulk modulus of 30.5 GPa. Each 1% of volume changes a by 0.27%, b by 0.22% and c by 0.47%, and the angles too.", "The r²SCAN+rVV10 gap changes by −40 meV when squeezed and by +18 meV when stretched. Those make no single slope, as the bottom of the conduction bands moves to another k-point when squeezed. The squeezed side alone gives a dE/d ln V of 1.99 eV and the stretched side 0.90, and neither counts as a result.", "The least direct gap changes by −32 meV when squeezed and by +29 meV when stretched, so its dE/d ln V is 1.53 eV and its dE/dP is −50.1 meV per GPa.", "The integral of the spin density's size, which is 0.71 μB per atom, changes by −0.17% when squeezed and by +0.15% when stretched, so d ln m/d ln V is 0.08.", "Spin–orbit coupling may invert the bands, and these values, which leave it out, could then be far off.", "The remaining notes are on the crystal's structure and ground state.", "Another structure of this formula, a measured one (COD 7210230) in space group R-3m, lies 13 meV per atom below the crystal."]}, "run_times": {"this_property": ["r²SCAN+rVV10 relaxation in a fixed cell, 9 runs (28 atoms, 48 k-points, spin-polarised): from 61 s (3 steps) to 2.9 min (5 steps) on 16 vCPUs (Intel Xeon), summing to 17 min.", "r²SCAN+rVV10 single point with band energies, 3 runs (28 atoms, 48 k-points, bands at 37 k-points, spin-polarised): 79 s to 2.1 min each on 16 vCPUs (Intel Xeon), summing to 4.9 min.", "Together these used 5.7 vCPU-hours."]}}